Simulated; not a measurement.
{"formula": "Li2O", "space_group": "Pnma", "property": "point defect", "of": {"defect": "N on O's site"}, "method": {"name": "HSE06 supercell at one k-point, with the atoms held where r²SCAN left them after a search in PBEsol, and corrected for its size, with a higher spin's energy counted from its closed shell's by a second code", "program": "VASP 6.6.1, with our DFT code for the band gap and the permittivities, our DFT code for the energy of a higher spin against its closed shell, and pydefect 0.10.1 for the correction", "known_error": "Only two deep acceptors' levels were checked, which were 0.06 and 0.13 eV deeper than measured. None of those checks against measurement had a state whose energy was counted from its closed shell's by a second code, as one is here."}, "notes": ["Charges from +3 to −1 were calculated, in a supercell of 96 atoms whose images lie 9.9 Å apart. There, at one mean-value k-point, away from Γ, VASP relaxed 21 defect structures with PBEsol, and then, with r²SCAN, the best at each charge that the defect held. A relaxation stops, often at its first step in the second functional, once it is predicted to gain under 4 meV more in the first or 8 meV in the second, and that gain is counted. One that runs out of steps may have up to 50 meV left. The size correction (after Kumagai and Oba) uses a static permittivity of 11.6 to 14.8 by axis.", "The remaining notes are on the crystal's structure and ground state.", "The gap in r²SCAN is typically 20 to 30% too narrow, by our tests."], "caution": "Some of these results are doubtful; see the notes after them.", "values": {"host_band_gap_eV": 7.49, "stable_charges": null, "transition_levels": [{"charges": "+3/+2", "above_valence_band_eV": null, "below_conduction_band_eV": null}, {"charges": "+2/+1", "above_valence_band_eV": null, "below_conduction_band_eV": null}, {"charges": "+1/0", "above_valence_band_eV": null, "below_conduction_band_eV": null}, {"charges": "0/-1", "above_valence_band_eV": 2.51, "below_conduction_band_eV": 4.98}]}, "structure": {"cell": {"a": 5.054, "b": 3.089, "c": 5.813}, "sites": [["Li", "4c", 0.011, 0.25, 0.159], ["Li", "4c", 0.141, 0.25, 0.5799], ["O", "4c", 0.2541, 0.25, 0.9005]], "relaxed_in": "r²SCAN", "starting_structure": "a calculated one from the Materials Cloud three-dimensional crystals database, as copied in the data set Massive Atomic Diversity"}, "ground_state": {"method": "r²SCAN", "program": "our DFT code", "energy_above_hull_meV_per_atom": 89, "magnetic_order": "none"}, "notes_on_the_results": {"notes": ["VASP then ran HSE06 on five of the defect's structures and on the perfect cell, with the atoms held. Those are the states that were stable in r²SCAN or might become so, and the hybrid hasn't tested any other charge. The valence-band top is the perfect cell's highest level, moved by r²SCAN's step from its k-point to the true top, and the gap of 7.5 eV is HSE06's by our DFT code.", "The level (0/−1) lies 2.51 eV above the valence-band top and 4.98 eV below the conduction-band bottom.", "At a charge of −1, it has 9 Li at 1.95 to 2.14 Å, where O had 7 Li at 1.94 to 2.07 Å. At a charge of 0, with one unpaired electron and 74% of the atoms' spin on one N, it has 9 Li at 1.97 to 2.27 Å, where O had 9 Li at 1.94 to 2.40 Å. At a charge of +1, with two unpaired electrons and 74% of the atoms' spin on one N, it has 9 Li at 2.01 to 2.41 Å, where O had 9 Li at 1.94 to 2.40 Å. At a charge of +2, with one unpaired electron and 63% of the atoms' spin on one N, it has 1 O at 1.45 Å and 4 Li at 1.97 to 2.10 Å, where O had 7 Li at 1.94 to 2.07 Å (of which 3 Li are now 2.62 to 2.70 Å away), and lies 0.6 Å off the site, and one O atom has moved 1.0 Å towards the defect's site. At a charge of +3, with two unpaired electrons and 83% of the atoms' spin on one N and one O, it has 1 O at 1.29 Å and 2 Li at 2.10 to 2.13 Å, where O had 7 Li at 1.94 to 2.07 Å (of which 5 Li are now 2.16 to 2.89 Å away), and lies 0.8 Å off the site, and one O atom has moved 1.0 Å towards the defect's site.", "Where a closed shell's last filled and first empty orbitals lay close in energy and were at least partly localised, our DFT code relaxed it in r²SCAN both without spin and as a triplet. For the charge of +3, where they lay 0.13 eV apart, the triplet was then relaxed in VASP too, and there it lies 0.92 eV lower than the closed shell, and so takes its place. Our DFT code then ran HSE06 on both spins, each held at its own structure in r²SCAN. The higher spin's energy is VASP's for the closed shell plus our DFT code's difference, and its atoms' spins are our DFT code's, by Hirshfeld's partition. In HSE06 the triplet at +3 is 1.18 eV lower than the closed shell, and takes its place. No state with opposed spins and no net moment was sought.", "At a charge of +3, HSE06 leaves a force of 0.9 eV/Å, net of any in the perfect cell, on an atom, so that state might gain up to some tenths of an eV by relaxing.", "Each charge's spin was chosen at a k-point that splits degenerate levels, and in PBEsol unless another came close there or a triplet was run as above, so a higher one may be the true one. Only the nearest neighbours are listed, so longer bonds may be left out.", "The charge +1 came out stable by no more than this method's error, so it may not be stable at all. HSE06 often makes so wide a gap too narrow, by a few tenths of an eV or, in the widest, by over 2 eV, so levels may lie further from one edge or both than is given, and one just inside the true gap may be missed.", "With two or more holes, this defect may have a lower structure than the search found, since the atoms around it can then bond or move in more ways than were tried. So the values that this is likeliest to change aren't given, and the others are for the structures that were found.", "The remaining notes are on the crystal's structure and ground state.", "The crystal lies 89 meV per atom above another structure of this formula, a measured one (COD 4121514) in space group Fm-3m."]}, "run_times": {"this_property": ["Our DFT code, r²SCAN single point (12 atoms, 108 k-points): 5 s on 4 vCPUs (AMD EPYC).", "Our DFT code, HSE06 single point (12 atoms, 72 k-points): 8 s on 16 vCPUs (AMD EPYC).", "Our DFT code, r²SCAN single point with band energies (12 atoms, 250 k-points, bands at 4 k-points): 6 s on 4 vCPUs (AMD EPYC).", "Our DFT code, r²SCAN DFPT Γ-point phonons, permittivity and Born charges with their ground state (12 atoms, 108 k-points, further k-points of its own for the field's response): 8 s on 16 vCPUs (AMD EPYC).", "pydefect, finite-size charge corrections, 29 runs: 2 to 4 s each on 4 vCPUs, summing to 77 s.", "Our DFT code, r²SCAN relaxation of a supercell's atoms, to compare its spins, 2 runs (96 atoms, 1 k-point): 36 s (3 steps) and 2.7 min (spin-polarised, 7 steps) on 4 vCPUs (Intel Xeon).", "Our DFT code, HSE06 single point of a supercell, to compare its spins, 2 runs (96 atoms, 1 k-point): 2.7 min and 6.8 min (spin-polarised) on 4 vCPUs (Intel Xeon).", "Its runs, timed or not, include those on the perfect crystal, and the semilocal search for the defect's structures."]}}